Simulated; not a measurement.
{"material": "amorphous La₀.₈Si₀.₂O₁.₆ on 4H-SiC", "family": "amorphous insulators on GaN and silicon carbide", "design": {"channel": "4H-SiC", "host": "La", "guest": "Si", "share": 0.2, "nitrogen": 0}, "what": "one cell of amorphous La₀.₈Si₀.₂O₁.₆", "formula": "La28O56Si7", "method": "Quenched from the melt with the learned potential PET-MAD, which also gave the vibrations, and relaxed with its cell in r²SCAN (our DFT code). The gap with vibrations is from one snapshot, so its difference from the gap at rest is noisy. A gap is at Γ. It passes over one filled level for every 20 anions, and up to as many empty ones that are spread over fewer than ten atoms. The optical permittivity is from r²SCAN in VASP.", "check_against_measurements": {"summary": "Barriers for holes were compared with 18 photoemission values from three groups, mostly of simple oxides on GaN. A change of insulator within one group's values was 0.63 eV off, against 1.03 eV for predicting no change, but among the metal oxides alone it was hardly better than predicting no change. Barriers for electrons failed the same check (1.6 eV off, no better than no change), and oxynitrides, the interface's own dipole and the other properties are unchecked.", "properties": {"barrier for holes": {"bar": "missed, with an error in a change of 0.63 eV, where 0.5 was allowed and predicting no change gives 1.03", "least_change_taken_as_resolved": "0.65 eV"}}, "failed": {"barrier for electrons": "an error in a change of 1.63 eV, against a bar of 0.50 and 1.60 for predicting no change"}}, "known_limit": "Against 12 measured cases on GaN and SiC, ten of this method's conduction edges were within about 0.8 eV, as often high as low. MgO's was about 3 eV too low, and that of an oxide of Al and Ti 1.5 eV too high. So a change in the barrier for electrons between insulators was no better than predicting none.", "caveats": ["By our own rule, a cell is partly crystallised if its cations' strongest Bragg peak is over half a perfect crystal's. Glassy ones have 0.15 to 0.4 of it, and some lie between.", "The hybrid's gaps of these glasses can miss those of real films by about 2 eV either way. Silica's is 9.9 eV against a measured 8.9 (Afanas'ev and Stesmans, 2000), and MgO's barriers on GaN are 2.3 eV for holes and 0.1 for electrons, against a measured 1.2 and 2.8 (Supardan and colleagues, 2019)."], "quench_ps": 13.8, "partly_crystallised": false, "density_g_cm3": 5.472, "optical_permittivity_zz": 3.565, "gap_ev": {"r2scan": 4.245, "hse06": 5.274, "dielectric_dependent_pbe0": 6.284, "dielectric_dependent_pbe0_with_vibrations": 5.977}, "cations": {"La": {"anions_around": 6.643, "median_bond_angstrom": 2.465}, "Si": {"anions_around": 4.0, "median_bond_angstrom": 1.633}}, "largest_force_left_ev_angstrom": 0.016, "structure_from_learned_potential": {"lattice_angstrom": [[11.508, 0.0, 0.0], [0.0, 11.508, 0.0], [0.0, 0.0, 11.508]], "sites_fractional": [["O", 0.4562, 0.1952, 0.9279], ["O", 0.3501, 0.6925, 0.1438], ["O", 0.2986, 0.3688, 0.8193], ["La", 0.6912, 0.8654, 0.259], ["O", 0.9075, 0.5128, 0.8761], ["La", 0.5017, 0.7465, 0.743], ["La", 0.6823, 0.4758, 0.8342], ["La", 0.1148, 0.7751, 0.6656], ["O", 0.8824, 0.5146, 0.4327], ["O", 0.2549, 0.0884, 0.7057], ["O", 0.965, 0.0657, 0.2801], ["O", 0.8429, 0.8318, 0.1321], ["O", 0.456, 0.4241, 0.5753], ["La", 0.9216, 0.3918, 0.0431], ["La", 0.0794, 0.2264, 0.2323], ["O", 0.1872, 0.1594, 0.4018], ["O", 0.3915, 0.4443, 0.0219], ["O", 0.6812, 0.1435, 0.0764], ["O", 0.8251, 0.2892, 0.4804], ["La", 0.8086, 0.2329, 0.6885], ["La", 0.5448, 0.3081, 0.079], ["O", 0.4719, 0.8177, 0.9297], ["O", 0.1177, 0.5517, 0.2992], ["Si", 0.5179, 0.5473, 0.5554], ["O", 0.7645, 0.0666, 0.8794], ["O", 0.0966, 0.8402, 0.1916], ["O", 0.8981, 0.3355, 0.2299], ["La", 0.9827, 0.9674, 0.074], ["O", 0.0474, 0.9838, 0.7079], ["O", 0.6357, 0.3405, 0.2685], ["La", 0.4358, 0.2553, 0.6886], ["O", 0.9347, 0.407, 0.6341], ["O", 0.5373, 0.8615, 0.409], ["O", 0.3509, 0.5038, 0.3251], ["O", 0.0881, 0.1943, 0.8244], ["La", 0.844, 0.9185, 0.747], ["Si", 0.3419, 0.4833, 0.892], ["O", 0.9168, 0.7515, 0.665], ["O", 0.1445, 0.5771, 0.6581], ["O", 0.4168, 0.6476, 0.5516], ["La", 0.292, 0.8779, 0.0891], ["Si", 0.3324, 0.9815, 0.7676], ["O", 0.5995, 0.6858, 0.2169], ["O", 0.4722, 0.1677, 0.5004], ["La", 0.7783, 0.6714, 0.5562], ["La", 0.252, 0.2001, 0.9701], ["Si", 0.7835, 0.1641, 0.9799], ["O", 0.6592, 0.4827, 0.0466], ["O", 0.8022, 0.7432, 0.3742], ["Si", 0.1108, 0.1075, 0.7164], ["La", 0.2107, 0.529, 0.4733], ["La", 0.4375, 0.0585, 0.3039], ["O", 0.1724, 0.0775, 0.1146], ["La", 0.2365, 0.5203, 0.145], ["La", 0.7837, 0.1875, 0.3021], ["La", 0.5232, 0.6489, 0.033], ["O", 0.4776, 0.965, 0.1306], ["O", 0.8929, 0.5769, 0.1397], ["La", 0.467, 0.345, 0.3821], ["O", 0.9081, 0.1631, 0.0458], ["La", 0.8567, 0.6944, 0.973], ["La", 0.7285, 0.5201, 0.2641], ["O", 0.5866, 0.5463, 0.4308], ["Si", 0.1446, 0.2479, 0.5024], ["La", 0.4308, 0.7131, 0.342], ["La", 0.5439, 0.0134, 0.9469], ["La", 0.9811, 0.6936, 0.2844], ["O", 0.4536, 0.5521, 0.8386], ["O", 0.669, 0.8322, 0.6557], ["O", 0.1143, 0.7687, 0.4629], ["La", 0.5968, 0.998, 0.5477], ["O", 0.126, 0.3465, 0.0686], ["La", 0.1278, 0.9466, 0.3645], ["O", 0.6143, 0.579, 0.6549], ["O", 0.3069, 0.9985, 0.9059], ["O", 0.2441, 0.3289, 0.5548], ["O", 0.4679, 0.0129, 0.7366], ["La", 0.0882, 0.4449, 0.7805], ["O", 0.6767, 0.6769, 0.8822], ["O", 0.2239, 0.5576, 0.9169], ["O", 0.4045, 0.2409, 0.2121], ["O", 0.0691, 0.1784, 0.5993], ["O", 0.6309, 0.3068, 0.7176], ["O", 0.0502, 0.3429, 0.4426], ["O", 0.7747, 0.2921, 0.9182], ["Si", 0.9196, 0.393, 0.4932], ["O", 0.9589, 0.8518, 0.9092], ["O", 0.6452, 0.052, 0.3428], ["O", 0.3039, 0.855, 0.7168], ["O", 0.3084, 0.9037, 0.3001], ["O", 0.7756, 0.0602, 0.6118]]}, "structure_after_r2scan": {"lattice_angstrom": [[11.08, 0.294, -0.253], [0.294, 11.591, -0.095], [-0.253, -0.095, 11.785]], "sites_fractional": [["O", 0.4553, 0.1764, 0.9709], ["O", 0.3419, 0.6854, 0.1524], ["O", 0.3042, 0.3631, 0.8237], ["La", 0.6796, 0.8688, 0.2551], ["O", 0.897, 0.5087, 0.8703], ["La", 0.5023, 0.7505, 0.7518], ["La", 0.6805, 0.4779, 0.8276], ["La", 0.1201, 0.7738, 0.6497], ["O", 0.8771, 0.512, 0.4347], ["O", 0.2513, 0.0995, 0.7209], ["O", 0.964, 0.0663, 0.2703], ["O", 0.7814, 0.8656, 0.0859], ["O", 0.4472, 0.4347, 0.5705], ["La", 0.9224, 0.3976, 0.0384], ["La", 0.0812, 0.2299, 0.2292], ["O", 0.1985, 0.1609, 0.3976], ["O", 0.4049, 0.4541, 0.0147], ["O", 0.7091, 0.1439, 0.0855], ["O", 0.7954, 0.2965, 0.4758], ["La", 0.8072, 0.2293, 0.6867], ["La", 0.5612, 0.3141, 0.0755], ["O", 0.4616, 0.8175, 0.9429], ["O", 0.1312, 0.5116, 0.3116], ["Si", 0.5192, 0.5527, 0.5577], ["O", 0.7735, 0.0647, 0.8865], ["O", 0.0877, 0.843, 0.1938], ["O", 0.8902, 0.3338, 0.218], ["La", 0.9582, 0.9603, 0.0737], ["O", 0.0441, 0.9871, 0.7205], ["O", 0.644, 0.3467, 0.2581], ["La", 0.4251, 0.2567, 0.6793], ["O", 0.9258, 0.3947, 0.6299], ["O", 0.5916, 0.8253, 0.4321], ["O", 0.3751, 0.5116, 0.3392], ["O", 0.0579, 0.2158, 0.7929], ["La", 0.843, 0.9154, 0.7496], ["Si", 0.3382, 0.4852, 0.8888], ["O", 0.9156, 0.7699, 0.6325], ["O", 0.1402, 0.5766, 0.6497], ["O", 0.4126, 0.6561, 0.5525], ["La", 0.2944, 0.8753, 0.0888], ["Si", 0.3296, 0.9858, 0.7792], ["O", 0.5983, 0.6833, 0.218], ["O", 0.4634, 0.1756, 0.5011], ["La", 0.7555, 0.6981, 0.529], ["La", 0.248, 0.1949, 0.9685], ["Si", 0.7979, 0.1662, 0.9801], ["O", 0.6749, 0.488, 0.048], ["O", 0.8231, 0.7383, 0.3475], ["Si", 0.1002, 0.1105, 0.7096], ["La", 0.2332, 0.5147, 0.4888], ["La", 0.4071, 0.0891, 0.2796], ["O", 0.2145, 0.0818, 0.138], ["La", 0.2668, 0.4868, 0.1676], ["La", 0.7831, 0.183, 0.3022], ["La", 0.5188, 0.6459, 0.0354], ["O", 0.4852, 0.9592, 0.1422], ["O", 0.9089, 0.583, 0.1376], ["La", 0.501, 0.3478, 0.3889], ["O", 0.9379, 0.1653, 0.0296], ["La", 0.8512, 0.6943, 0.9761], ["La", 0.7445, 0.5231, 0.2588], ["O", 0.5959, 0.5479, 0.4415], ["Si", 0.1367, 0.2364, 0.4995], ["La", 0.4331, 0.7137, 0.3461], ["La", 0.561, 0.9999, 0.9656], ["La", 0.0118, 0.6769, 0.2943], ["O", 0.4445, 0.5554, 0.8325], ["O", 0.6611, 0.8402, 0.6684], ["O", 0.136, 0.7644, 0.4518], ["La", 0.5855, 0.9969, 0.5419], ["O", 0.1337, 0.3404, 0.0729], ["La", 0.1304, 0.9476, 0.3614], ["O", 0.6194, 0.5834, 0.6569], ["O", 0.2898, 0.9948, 0.9108], ["O", 0.223, 0.3197, 0.5725], ["O", 0.4699, 0.0149, 0.7598], ["La", 0.0816, 0.4449, 0.7705], ["O", 0.6669, 0.6774, 0.8825], ["O", 0.2095, 0.552, 0.9089], ["O", 0.3931, 0.2882, 0.2155], ["O", 0.0678, 0.1463, 0.5762], ["O", 0.6228, 0.3077, 0.7192], ["O", 0.0278, 0.3198, 0.4381], ["O", 0.7651, 0.2924, 0.9252], ["Si", 0.903, 0.3876, 0.4926], ["O", 0.9605, 0.8388, 0.9145], ["O", 0.6263, 0.0596, 0.3414], ["O", 0.3031, 0.8654, 0.7151], ["O", 0.3238, 0.9096, 0.3137], ["O", 0.764, 0.0593, 0.6134]]}, "run_times": ["r²SCAN and HSE06 on the channel's crystal in our DFT code (8 atoms): 8 s on 16 vCPUs (Intel Xeon).", "melt, quench and vibrations of the glass with PET-MAD, 6 runs (91 atoms): 763 to 1,144 s each on 4 vCPUs (Intel Xeon).", "r²SCAN relaxation of the glass in our DFT code, 6 runs (91 atoms): 180 to 575 s each on 16 vCPUs (AMD EPYC, Intel Xeon).", "levels of the glass in our DFT code, once with HSE06 and twice with dielectric-dependent PBE0, 6 runs (91 atoms): 192 to 446 s each on 16 vCPUs (AMD EPYC, Intel Xeon).", "melt and quench of the insulator on the channel with PET-MAD, 10 runs (271 atoms): 751 to 9,684 s each on 16 vCPUs (AMD EPYC, Intel Xeon).", "r²SCAN relaxation of the stack in our DFT code, 10 runs (367 atoms): 260 to 487 s each on 16 vCPUs (AMD EPYC)."]}